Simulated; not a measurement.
{"material": "amorphous C₅₄Si₂₂N₁₄O₁₀ at 2.592 g/cm³", "nominal_atomic_percent": {"C": 54.0, "N": 14.0, "O": 10.0, "Si": 22.0}, "how_its_cells_were_made": "Learned potentials (NEPs) cooled 6 melts of about 100 atoms (starting temperature 4600 to 5000 K) at 10 to 160 K/ps, at the stated density. Of several coolings of each, the amorphous one of lowest energy was annealed by the learned potential PET-MAD. The amorphous ones were 4 from NEP89. VASP, in r²SCAN+rVV10 without spin, then relaxed each glass's atoms at 0 K. Springs hindered gas molecules from forming while it was hot, and O from bonding to C or H. The density is an input. So fast a quench leaves far more dangling bonds than a real film has, and the composition may really crystallise or unmix.", "cell": "Number 4 of 4. One cell's values scatter about the glass's.", "atoms_in_the_cell": {"C": 54, "N": 14, "O": 10, "Si": 22}, "structure": {"method": "A learned potential's quench, last relaxed in r²SCAN+rVV10 by our DFT code.", "cubic_cell_side_angstrom": 10.13, "positions_angstrom": {"C": [[3.23, 5.15, 0.8], [5.76, 0.15, 0.76], [2.8, 2.2, 9.54], [5.04, 5.99, 4.7], [5.16, 4.68, 3.98], [0.27, 10.12, 4.95], [2.09, 3.51, 9.32], [6.94, 3.79, 1.6], [8.82, 1.37, 0.98], [1.08, 3.26, 8.34], [1.07, 6.18, 3.61], [8.35, 7.44, 1.61], [8.55, 5.04, 5.98], [0.18, 6.77, 2.71], [5.98, 2.61, 1.26], [6.94, 7.95, 1.55], [9.49, 8.04, 1.01], [6.45, 1.31, 1.4], [8.8, 2.71, 6.07], [4.8, 2.07, 4.08], [8.14, 2.45, 4.75], [6.22, 8.88, 0.45], [0.5, 5.19, 4.57], [3.96, 1.87, 0.19], [0.24, 4.25, 7.55], [4.33, 4.32, 1.1], [4.7, 2.96, 0.79], [7.8, 1.43, 2.09], [9.17, 5.46, 4.79], [0.59, 1.32, 6.86], [9.55, 0.17, 1.27], [4.83, 8.88, 3.07], [1.24, 1.93, 7.91], [4.89, 3.41, 4.53], [9.26, 1.37, 6.66], [1.77, 9.48, 3.03], [0.45, 9.79, 3.6], [8.86, 6.59, 2.67], [9.06, 0.38, 5.46], [9.51, 9.34, 0.3], [4.74, 7.6, 2.51], [9.49, 10.03, 2.72], [2.33, 4.8, 9.88], [1.29, 0.51, 5.87], [4.45, 0.51, 0.24], [8.33, 1.14, 4.44], [8.14, 0.41, 3.16], [2.31, 1.31, 8.6], [8.75, 2.12, 9.96], [5.89, 6.95, 1.95], [0.48, 7.78, 1.79], [9.18, 3.89, 6.66], [1.66, 8.68, 1.93], [8.29, 6.02, 3.82]], "N": [[2.67, 3.35, 5.96], [7.16, 8.19, 4.63], [2.61, 6.08, 6.54], [3.75, 1.27, 4.32], [2.41, 6.44, 3.54], [2.63, 8.3, 1.0], [3.71, 7.75, 8.83], [2.64, 10.11, 8.39], [9.27, 9.57, 9.09], [1.16, 8.1, 7.54], [1.59, 5.88, 9.28], [7.37, 5.59, 6.3], [3.21, 8.6, 5.47], [1.27, 2.46, 3.61]], "O": [[7.0, 1.19, 8.31], [9.32, 4.78, 0.1], [7.18, 4.32, 8.81], [9.26, 6.79, 8.65], [8.42, 8.38, 6.97], [5.04, 4.43, 7.33], [5.46, 9.31, 7.92], [4.76, 1.81, 7.02], [6.53, 0.17, 5.96], [6.14, 6.7, 8.41]], "Si": [[8.62, 1.04, 8.5], [3.16, 6.79, 1.87], [3.46, 9.63, 3.96], [2.22, 9.3, 6.8], [5.85, 0.63, 7.35], [0.21, 3.65, 3.4], [3.3, 9.22, 9.77], [1.59, 4.73, 6.17], [6.69, 9.05, 3.18], [2.23, 2.04, 4.88], [2.37, 6.91, 8.1], [3.41, 6.82, 5.11], [4.39, 3.29, 6.35], [6.39, 5.24, 7.75], [10.09, 5.45, 8.97], [7.99, 3.8, 0.01], [8.04, 3.11, 2.96], [5.44, 8.06, 8.98], [6.75, 6.52, 4.81], [7.75, 9.24, 5.79], [9.64, 8.22, 8.02], [5.69, 5.06, 2.15]]}}, "density": {"method": "It's an input.", "g_per_cm3": 2.59}, "pressure": {"method": "The static pressure at that density, in r²SCAN+rVV10 by our DFT code.", "known_error": "It was within 1.5 GPa of VASP's in 19 films. It depends on the quench, and isn't a prediction of a deposited film's stress.", "gpa": -4.1}, "thermal_conductivity": {"method": "Calculated by the harmonic theory of Allen and Feldman, in r²SCAN+rVV10 without spin, by our plane-wave PAW DFT code. That relaxed the cell's atoms again at its volume, to 0.003 eV/Å, and found its force constants by perturbation theory, at 500 eV and the k-point (¼, ¼, ¼). They were interpolated to 4×4×4 wavevectors. The long-ranged forces of the Born charges are left out in this cell, where the filled and empty levels at that k-point, which may be a defect's, lie within 0.5 eV, and the levels there are smeared by 0.05 eV. A mode's diffusivity sums its couplings to the others by the heat flux, and we gave that sum's delta function a Gaussian's standard deviation of 2.1 meV, which is four spacings of the lower half of the modes. The modes have Bose–Einstein statistics, and the structure is frozen at every temperature. Anharmonicity, the long free paths of sound waves, any electrons' heat and a film's interfaces are left out.", "known_error": "It failed its check, and can read far too low. For 17 films of silicon nitride, silicon and carbon at room temperature, it gave a median 0.7 of the measured value, and 0.4 to 1.0 for eight in ten. It told them apart no better than one constant does. Hydrogenated silicon came out at a third of the measured value, and a bulk diamond-like carbon at under a tenth. Three carbon films read 0.8 to 1.5 at room temperature, and 0.4 to 0.9 at 100 K.", "cautions": ["Some of these results are doubtful; see the notes after them."], "at_300_k_w_per_m_k": 1.25, "along_x_y_and_z_at_300_k_w_per_m_k": [1.18, 1.48, 1.09], "by_temperature_w_per_m_k": {"100 K": 0.436, "150 K": 0.723, "200 K": 0.952, "250 K": 1.12, "300 K": 1.25, "400 K": 1.43, "500 K": 1.53, "600 K": 1.59}, "notes_on_the_results": {"cautions": ["In this cell, halving or doubling the Gaussian changes the value at 100 K by 17%."]}}, "notes_on_the_results": {"remarks": ["2 of the 6 melts ended with crystallites or stacked layers, and are left out."]}, "run_times": ["r²SCAN+rVV10 relaxation, perturbation theory and Allen–Feldman sums in our DFT code (100 atoms): 419 s on 16 vCPUs (AMD EPYC)."]}